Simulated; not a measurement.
{"formula": "Ca4MgSe5", "space_group": "R-3m", "property": "relaxed structure and formation energy", "method": {"name": "r²SCAN+rVV10", "program": "dft", "known_error": "On compounds with a large volume per atom in our tests, it missed measured formation enthalpies by 0.06 eV per atom and volumes by 1.7% on average. Its competing phases and elements may have used any of our builds. Put on one zero, their energies agreed within 0.13 meV per atom in nine of ten, but about one magnetic run in fifty ended in another state."}, "notes": ["A learned potential took the relaxation's first steps, and DFT finished it. No distortion of lower symmetry was looked for, except any that an order of spins or orbitals brings, so the crystal may be unstable against one.", "The hull is built from a list of measured and predicted phases of these elements, in the same method. Most of those were relaxed by a learned potential and then loosely by DFT, which in a few left the potential's cell as it was.", "A label such as Ca1 counts that element's sites, in the structure's order.", "The formation energy is relative to fcc Ca, hcp Mg and trigonal Se.", "Our list of phases has no other structure of this formula, so none was compared.", "The gap in r²SCAN+rVV10 is typically 20 to 30% too narrow, by our tests."], "values": {"formation_energy_eV_per_atom": -2.15, "energy_above_hull_meV_per_atom": 14, "cohesive_energy_eV_per_atom": 4.57, "band_gap_eV": 2.49, "gap_is_direct": false, "least_direct_gap_eV": 3.32, "density_g_per_cm3": 3.91, "volume_Å3_per_atom": 24.63, "magnetic_order": "none", "dimensions_of_bonding": 3, "is_polar": false, "nearest_neighbours_Å": {"Mg–Se": 2.8, "Ca–Se": 2.93}, "neighbours": {"Ca1": "6 Se (3 at 2.93 and 3 at 2.94 Å) [CaSe₆ octahedron]", "Ca2": "6 Se (3 at 2.93 and 3 at 2.95 Å) [CaSe₆ octahedron]", "Mg": "6 Se at 2.80 Å [MgSe₆ octahedron, angles 86 to 94°]", "Se1": "6 Ca at 2.93 Å", "Se2": "6 Ca (3 at 2.93 and 3 at 2.94 Å)", "Se3": "3 Mg at 2.80 Å and 3 Ca at 2.95 Å"}, "lowest_mixture_of_other_formulas": [{"formula": "CaSe", "space_group": "Fm-3m", "share_of_atoms": 0.8, "formation_energy_eV_per_atom": -2.337, "structure_is_from": "the Materials Project"}, {"formula": "MgSe", "space_group": "Fm-3m", "share_of_atoms": 0.2, "formation_energy_eV_per_atom": -1.473, "structure_is_from": "the Materials Project"}], "energy_above_that_mixture_meV_per_atom": 14}, "structure": {"cell": {"a": 4.114, "c": 50.422}, "sites": [["Ca", "6c", 0, 0, 0.2009], ["Ca", "6c", 0, 0, 0.3974], ["Mg", "3a", 0, 0, 0], ["Se", "3b", 0, 0, 0.5], ["Se", "6c", 0, 0, 0.0983], ["Se", "6c", 0, 0, 0.3038]], "relaxed_in": "r²SCAN+rVV10", "before_relaxation": {"source": "a calculated one from the Alexandria database", "space_group": "R-3m", "cell": {"a": 4.154, "c": 50.863}, "sites": [["Ca", "6c", 0, 0, 0.2009], ["Ca", "6c", 0, 0, 0.3974], ["Mg", "3a", 0, 0, 0], ["Se", "3b", 0, 0, 0.5], ["Se", "6c", 0, 0, 0.0983], ["Se", "6c", 0, 0, 0.3039]]}}, "notes_on_the_results": {"notes": ["Through its 6 Se, Ca1 shares edges with 12 Ca, and corners with 6 Ca (Ca–Se–Ca 180°). Through its 6 Se, Ca2 shares edges with 9 Ca and 3 Mg, and corners with 3 Ca (Ca–Se–Ca 180°) and 3 Mg. Through its 6 Se, Mg shares edges with 6 Ca and 6 Mg, and corners with 6 Ca.", "The relaxed crystal is itself among the listed phases, one from Alexandria.", "No moments survive from a start with parallel spins.", "The band gap is indirect, from Γ to the zone-boundary point k = (0, 0.5, 1). The least direct gap lies at the zone-boundary point k = (0, 0.5, 1). Here k is in the reciprocal axes of the conventional cell."]}, "run_times": {"relaxation_and_ground_state": ["The learned potential PET-MAD, first guess at the structure, which DFT may not use (10 atoms): 14 s on 4 vCPUs (AMD EPYC).", "r²SCAN+rVV10 single point, 2 runs (10 atoms): 10 s (49 k-points, spin-polarised) and 13 s (196 k-points) on 4 vCPUs (AMD EPYC).", "r²SCAN+rVV10 relaxation (10 atoms, 49 k-points, 5 steps): 13 s on 4 vCPUs (AMD EPYC).", "r²SCAN+rVV10 single point with band energies, 2 runs (10 atoms, 49 k-points): 9 s (bands at 8 k-points) and 13 s (bands at 28 k-points) on 4 vCPUs (AMD EPYC).", "Together these used 4.8 vCPU-minutes."]}}